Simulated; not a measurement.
{"formula": "Ca4AgCd3", "space_group": "R-3m", "property": "optical response and colour of a metal", "method": {"name": "r²SCAN", "program": "dft", "known_error": "In our tests on 21 metals, its reflectance near 633 nm missed the measured one by 4 percentage points in the median, but by 19 to 28 in copper, TiN and AuAl₂, and in an earlier test by 38 in VN."}, "notes": ["The spectrum is that of independent particles, without local fields or spin–orbit coupling. The free electrons' damping isn't calculated, but taken as 0.1 eV. The transitions between bands are smeared by 0.1 eV, and their lifetimes, which would smooth peaks and dips, are left out.", "A reflectance is a flat surface's at normal incidence, and the colour is that of its mirror reflection in daylight. They and ε are means over polarisations. The film is free-standing and has that mean ε, and the sunlight is AM1.5G. The sphere is far smaller than the wavelength, and a value for a range is a mean over photon energy. The dip is the lowest clear local minimum from 390 to 750 nm, and its place is only rough.", "The lowest plasmon is taken as the first energy at which ε₁ rises through zero with an ε₂ under 2, or under 5 if that zero is sharp. The strongest peak of energy loss can lie far higher. Over 8 eV ε₁ often grazes zero, so the plasmon can be many eV wide, and another zero could have counted. Its energy hasn't been tested against measurement."], "values": {"unscreened_plasma_energy_of_free_electrons_eV": 5.14, "polarisation_of_plasmon_and_onset": "none, as they are those of the mean ε", "lowest_plasmon_eV": 9.93, "interband_onset_eV": null, "reflectance_percent": {"450 nm": 49, "550 nm": 42, "633 nm": 47, "650 nm": 60}, "permittivity_at_633_nm": {"ε1": -2.6, "ε2": 3.7}, "dip_in_reflectance": {"wavelength_nm": 610, "reflectance_percent": 38}, "interband_ε2": {"0.5 eV": 45, "0.75 eV": 9.9, "1 eV": 3.7, "1.25 eV": 2.5, "1.5 eV": 2.5, "2 eV": 4.2, "3 eV": 6.8, "5 eV": 2.9}, "plasmonic_quality_−ε1/ε2_at_633_nm": 0.69, "colour_CIELAB": {"L*": 71, "a*": 3, "b*": -7, "C*": 7}, "sunlight_absorbed_by_an_opaque_piece_percent": 29, "daylight_through_a_10_nm_film_percent": 50, "width_of_hyperbolic_range_eV": 0.0, "absorption_of_a_small_sphere_in_water_um2_per_um3": {"400 to 700 nm": 37, "700 to 1350 nm": 4.7}, "mean_interband_ε2_from_800_to_2500_nm": 8.3}, "structure": {"cell": {"a": 5.35, "c": 26.227}, "sites": [["Ca", "6c", 0, 0, 0.1229], ["Ca", "6c", 0, 0, 0.3731], ["Ag", "3a", 0, 0, 0], ["Cd", "3b", 0, 0, 0.5], ["Cd", "6c", 0, 0, 0.2475]], "relaxed_in": "r²SCAN", "starting_structure": "a calculated one from the Alexandria database"}, "ground_state": {"method": "r²SCAN", "program": "dft", "energy_above_hull_meV_per_atom": 15, "magnetic_order": "none"}, "notes_on_the_results": {"notes": ["The free electrons' plasma energy is 5.14 eV (5.1 across c and 5.2 along c). With the transitions between bands, the lowest plasmon lies at 9.93 eV, where the mean ε₁ rises through zero and ε₂, with the free electrons' part, is 0.57.", "Up to 8 eV, the mean ε₂ of the transitions between bands has local peaks of 8.5 at 2.5 eV and 4.7 at 4.4 eV. It is already over 1 at 0.3 eV, the lowest energy that is looked at, so no onset is given. A clear window, in which it stays under 1 just above the plasmon, is looked for only where the plasmon lies under 5 eV.", "Between 0.5 and 5 eV, a small sphere of it in water absorbs with its most prominent peak at 1.91 eV, where its cross-section for each volume is 62 μm² per μm³ and ε is −3.9 + 3.2i. By 5 eV that cross-section has risen further, to 133. The sphere's plasmon needs ε₁ near −3.5 and a small ε₂."]}, "run_times": {"this_property": ["r²SCAN single point with independent-particle optics (8 atoms, 256 k-points, 141 bands, k·p interpolation between the k-points): 84 s on 4 vCPUs (Intel Xeon)."]}}